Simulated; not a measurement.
{"formula": "Ag3RuBr6Cl2", "space_group": "C2/m", "property": "band gap", "method": {"name": "HSE06, without phonons or spin–orbit coupling", "program": "dft", "known_error": "In our tests HSE06 left no gap in two magnets that are measured to have one of about 1 eV or more."}, "notes": ["The calculation keeps the crystal's symmetry, so it could miss a gap that needs orbitals or charges to order, or atoms to pair.", "Spin–orbit coupling, which is left out, can open a gap in a partly filled 4d or 5d shell.", "The remaining notes are on the crystal's structure and ground state.", "Without a U, r²SCAN+rVV10 can turn an insulating oxide or halide with moments into a metal.", "r²SCAN+rVV10 can give a metal moments that are too large, or that the real one lacks, and can choose the wrong order."], "caution": "The crystal's structure or ground state is in some doubt; see the notes after the results.", "values": {"band_gap_eV": 0.0}, "structure": {"cell": {"a": 14.06, "b": 7.364, "c": 6.093, "beta": 101.11}, "sites": [["Ag", "2a", 0, 0, 0], ["Ag", "4f", 0.25, 0.25, 0.5], ["Ru", "2d", 0, 0.5, 0.5], ["Br", "4i", 0.3774, 0, 0.7431], ["Br", "8j", 0.091, 0.2594, 0.739], ["Cl", "4i", 0.167, 0, 0.249]], "relaxed_in": "r²SCAN+rVV10", "starting_structure": "a calculated one from the Alexandria database"}, "ground_state": {"method": "r²SCAN+rVV10", "program": "dft", "energy_above_hull_meV_per_atom": 32, "band_gap_eV": 0.0, "magnetic_order": "antiferromagnetic"}, "notes_on_the_results": {"notes": ["The bands touch, cross or nearly do, so any gap is under 0.05 eV.", "The band edges aren't followed once the gap has closed, so how far the bands overlap or have crossed is unknown.", "The remaining notes are on the crystal's structure and ground state.", "The ground state leaves out spin–orbit coupling, which is strong on Ru, and can change or remove the moments, and with them the order and any gap."]}, "run_times": {"this_property": ["HSE06 single point with band energies, 2 runs (24 atoms, 18 k-points, bands at 13 k-points, spin-polarised): 2.5 to 2.9 min each on 32 vCPUs (Intel Xeon).", "PBEsol+U single point, 6 runs (24 atoms, 6 k-points, spin-polarised): 22 to 85 s each on 4 vCPUs (Intel Xeon), summing to 5.2 min.", "PBEsol+U search for the lowest filling of the orbitals (24 atoms, 6 k-points, spin-polarised, light settings): 5.4 min on 4 vCPUs (Intel Xeon).", "Together these used 3.6 vCPU-hours."]}}